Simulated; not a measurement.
{"formula": "GaAs", "space_group": "F-43m", "property": "sound speeds, the Debye temperature, and rough estimates of the thermal conductivity", "method": {"name": "Christoffel's equation for sound, starting from the crystal as relaxed in r²SCAN+D4", "program": "dft", "run_in": "r²SCAN+D4", "by_quantity": ["Debye temperature, longitudinal speed of sound, transverse speed of sound: r²SCAN+D4, from the elastic constants"], "in_general": "The elastic constants, from strained cells in the ground state's own method, give the speeds and the Debye temperature. Cahill's model gives the conductivity of a glass, and Slack's formula a rough one for the crystal, with no scattering calculated and the anharmonicity guessed from Poisson's ratio. In our test on 51 measured crystals, with r²SCAN's elastic constants, Slack's was typically off by a factor of 2.6, either way. The ground state's own program gives the stresses. Our own scripts fit the elastic constants to them, and apply the published formulas."}, "structure": {"cell": {"a": 5.643}, "sites": [["Ga", "4a", 0, 0, 0], ["As", "4c", 0.25, 0.25, 0.25]], "relaxed_in": "r²SCAN+D4", "starting_structure": "a measured one from the Crystallography Open Database"}, "values": {"longitudinal_sound_speed_of_a_polycrystal_in_km/s": 5.11, "shear_sound_speed_of_a_polycrystal_in_km/s": 3.01, "Debye_mean_of_the_sound_speeds_in_km/s": 3.31, "highest_sound_speed_in_any_direction_in_km/s": 5.42, "lowest_sound_speed_in_any_direction_in_km/s": 2.51, "acoustic_impedance_of_a_polycrystal_in_MRayl": 27.3, "Debye_temperature_from_the_elastic_constants_in_K": 349, "least_lattice_thermal_conductivity_at_300_K_by_Cahill's_model_in_W/(m_K)": 0.72, "lattice_thermal_conductivity_at_300_K_by_Slack's_formula_in_W/(m_K)": 28.9}, "notes_on_the_results": {"notes": ["Sound, from the elastic constants by the DFT code's r²SCAN+D4: in a polycrystal 5.11 km/s lengthwise and 3.01 in shear, from a bulk modulus of 75.0 GPa, a shear modulus of 48.4 GPa and a density of 5.35 g/cm³. Its acoustic impedance is 27.3 MRayl.", "The three waves' speeds in km/s are 4.74, 3.40 and 3.40 along a. Over all directions they range from 2.51 to 5.42.", "Debye temperature: 349 K, from a mean speed of 3.31 km/s, which is over the single crystal's directions and weights the slowest waves most.", "Cahill's model gives 0.72 W/(m K) at 300 K for the conductivity that its lattice would have as a glass, which is roughly the least that it could have.", "Slack's formula gives 29 W/(m K) at 300 K, for 2 atoms in the primitive cell and a Grüneisen parameter of 1.43, which is only guessed from Poisson's ratio, 0.23. No scattering of phonons was calculated.", "A scan of these strained cells with the program dftd4 found no sharp step in D4."]}, "run_times": {"this_calculation": ["r²SCAN+D4 relaxation in a fixed cell for the elastic constants, 3 runs (2 atoms, 432 k-points): from 2 s (1 step) to 26 s (3 steps) on 4 vCPUs (Intel Xeon), summing to 37 s.", "dftd4, D4 dispersion coefficients under strain (2 atoms): 1 s on 4 vCPUs (AMD EPYC).", "Together these used 2.5 vCPU-minutes."]}}